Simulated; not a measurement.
{"formula": "BiAm3O3", "space_group": "C2/m", "property": "band gap", "method": {"name": "HSE06, without phonons or spin–orbit coupling", "program": "dft", "known_error": "In our tests HSE06 left no gap in two magnets that are measured to have one of about 1 eV or more."}, "notes": ["The calculation keeps the crystal's symmetry, so it could miss a gap that needs orbitals or charges to order, or atoms to pair.", "The remaining notes are on the crystal's structure and ground state.", "Nearly all the compounds of Am from which the hull is built are copies of like elements' compounds, so a missing competing phase is likelier than usual.", "A partly filled 5f shell has several states in r²SCAN, and a calculation can end in one that is up to 0.1 eV per atom above the lowest, with another gap and another ranking of the magnetic orders. In our tests, r²SCAN's volumes for metals with moments on americium ran from 4 to 15% too large. In our tests against measurement, r²SCAN bound trivalent americium too weakly, by about 0.8 eV for each Am atom, and tetravalent by 0.4. So it can make americium divalent where it really isn't.", "The ground state's moments on americium are the spins alone, without the orbital moments that spin–orbit coupling brings. In trivalent americium, the usual kind, the orbital moment cancels the spin, so americium may really have no moment.", "DFT can miss strong correlation in the 5f bands of americium, so the real states at the Fermi level may be quite different.", "Without a U, r²SCAN can turn an insulating oxide or halide with moments into a metal.", "r²SCAN can give a metal moments that are too large, or that the real one lacks, and can choose the wrong order."], "values": {"band_gap_eV": 0.0}, "structure": {"cell": {"a": 13.91, "b": 3.895, "c": 12.279, "beta": 119.42}, "sites": [["Bi", "4i", 0.1159, 0, 0.1735], ["Am", "4i", 0.1538, 0, 0.7026], ["Am", "4i", 0.3784, 0, 0.0645], ["Am", "4i", 0.3716, 0, 0.5965], ["O", "4i", 0.1708, 0, 0.5213], ["O", "4i", 0.1937, 0, 0.9047], ["O", "4i", 0.4383, 0, 0.3016]], "relaxed_in": "r²SCAN", "starting_structure": "a guess, made by putting other elements into another crystal's structure, with its cell estimated from like compounds, by learned potentials and a fit to DFT's volumes"}, "ground_state": {"method": "r²SCAN", "program": "dft", "energy_above_hull_meV_per_atom": 0, "band_gap_eV": 0.0, "band_gap_with_spin_orbit_eV": 0.0, "magnetic_order": "ferromagnetic"}, "notes_on_the_results": {"notes": ["Neither spin has a gap at the Fermi level in HSE06.", "The remaining notes are on the crystal's structure and ground state.", "Spin–orbit coupling takes the ground state's density of states at the Fermi level from 0.62 to 0.76 per eV per atom."]}, "run_times": {"this_property": ["HSE06 single point with band energies, 2 runs (14 atoms, 54 k-points, bands at 11 k-points, spin-polarised): 26 to 50 min each on 16 vCPUs (Intel Xeon).", "PBEsol+U single point, 3 runs (14 atoms, 15 k-points, spin-polarised): 32 s to 6.6 min each on 4 vCPUs (Intel Xeon), summing to 7.9 min.", "PBEsol+U search for the lowest filling of the orbitals (14 atoms, 15 k-points, spin-polarised, light settings): 2.5 min on 4 vCPUs (Intel Xeon).", "Together these used 21 vCPU-hours."]}}